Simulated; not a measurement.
{"material": "amorphous SiO₂/largely crystalline HfO₂ with an oxide layer of Zr, at 10.9×10¹⁴ cations/cm²", "family": "thinner and thicker dipole layers between amorphous silica and largely crystalline hafnia", "design": {"dopant": "Zr", "codopant": null, "share": 50, "cations": 12}, "added_cations_1e14_per_cm2": {"Zr": 10.88}, "method": "Learned potentials made this structure. NEP89 quenched the two films, and PET-MAD relaxed them, and then, with every mass set to 25 u, melted the middle of the stack at 5000 K, held it at 3200 K for 4.5 ps, cooled it to 1400 K in 9 ps and then to 100 K, and relaxed it. r²SCAN at 500 eV (PAW, Γ point, dipole correction) then relaxed it for up to 12 steps, towards 0.12 eV/Å. Atoms tagged 0 stayed where the potentials put them, and those tagged 2 moved as one body. The undoped stacks' and crystalline oxides' values were calculated beforehand in the DFT code, with the same PAW files. A threshold shift is the vacuum step of a blank, which is the same stack with a layer of HfO₂, less this stack's. The blank's layer has as many cations as this one. What HSE06 adds to the blank is taken from a blank with eight. No cell was tested for whether bonds still join the silica to the hafnia.", "check_against_measurements": "At this dose the method failed its check. With La, Al and Y, mean shifts from the blank were 0.37 V off, where predicting no shift gives 0.29, though the three came out in the measured order. From the stack with no layer, which wasn't the check's zero, they were 0.20 V off. The measured values were interpolated or scaled from other doses, and the other elements and quantities are unchecked at this one. No measured shift was compared for Zr.", "limits": "There is no silicon channel, gate metal or fixed charge, and the layer was put at the interface by hand. The potentials have no explicit long-range electrostatics. PET-MAD's energies favour large dipoles more than r²SCAN's do, so it probably exaggerates differences between layers. The slab's free faces can set its gap. The melt's height is fixed by an assumed volume for each oxide, which the added thickness mostly repeats.", "note": "This is one small glass. Its step scatters from glass to glass by 0.6 to 1.2 V, depending on the layer, so only the mean of many is a prediction. A state's shares are as the DFT code divides it among the atoms, and another division would give other shares.", "zero_of_the_shifts": "The blank only adds HfO₂ to HfO₂, which should shift nothing, yet its vacuum step lies 0.41 ± 0.05 V from that of the stack with no layer, for an unknown cause. So the zero of these shifts is unsure by about that much, and those from the blank were mostly more negative than the measured ones. This layer's mean shift is negative from the blank and positive from the stack with no layer, so the calculation doesn't show which way it moves a threshold.", "threshold_shift_of_all_cells_V": {"mean": -0.118, "standard_error": 0.066, "cells": 128, "mean_from_the_stack_with_no_layer": 0.292}, "r2SCAN": {"vacuum_step_hafnia_less_silica_eV": -1.575, "slab_gap_eV": 4.305, "highest_filled_state_shares": {"O": 0.95, "Si": 0.01, "Hf": 0.01, "Zr": 0.03}, "lowest_empty_state_shares": {"O": 0.37, "Si": 0.0, "Hf": 0.33, "Zr": 0.3}, "threshold_shift_V": -0.511, "largest_force_left_eV_per_angstrom": 0.129, "dopants": {"Zr": {"effective_coordination_number": 5.3, "oxygen_bond_angstrom": 2.085, "share_of_its_oxygens_on_Si": 0.31, "share_of_its_oxygens_on_Hf": 0.43}}, "Si_O_Si_bridges": 42, "oxygens_on_one_Si": 12, "O_O_bonds": 0}, "structure_from_the_learned_potentials": {"cell_angstrom": [10.5, 10.5, 30.0], "elements": "O O Si O Si O O O O O Si Si O O O O O O O Si O O Si O O O O O Si O O O O Si O Si O Si O O Si O O O Si O O O Si O Si Si Si Si Si O O O O O O O O O Si Si Si Si O Si O Si O O O Hf O O O O O O O Hf Hf O O O O O Hf Hf O O O O O O Hf Hf O O Hf O Hf O O Hf Hf O Hf Hf O O Hf O Hf O O Hf O O O O O O Hf O Hf O O Hf O O O Hf O Hf Hf O O Hf Hf O Zr O O O O Zr Zr O O Zr Zr O O O Zr O O O O Zr Zr O O O Zr O Zr O O O O O O O Zr Zr", "tags": "111011001000011111000100110010101011101010011011010000000011000001111111212212121112222111212211112111111221122112221222212122221122111211222112111111111111111111111111111111111111", "positions_angstrom": [[0.034, 2.68, 12.341], [0.046, 4.052, 9.669], [2.078, 0.597, 9.453], [2.556, 7.418, 8.668], [0.603, 3.062, 10.906], [6.221, 1.063, 14.624], [2.048, 0.667, 7.841], [3.734, 3.728, 5.907], [1.492, 9.641, 9.765], [0.396, 8.59, 7.623], [4.088, 7.032, 8.317], [5.14, 9.681, 6.788], [4.251, 5.845, 7.23], [0.946, 7.086, 17.22], [3.532, 8.094, 11.698], [7.355, 2.715, 16.315], [0.41, 7.484, 10.22], [9.979, 4.569, 14.231], [7.866, 5.01, 7.518], [4.957, 4.532, 6.592], [5.914, 10.472, 7.99], [8.154, 0.076, 9.372], [1.022, 4.642, 8.481], [4.654, 8.32, 7.527], [6.041, 1.534, 10.053], [6.363, 8.922, 10.146], [7.579, 8.41, 7.819], [7.849, 2.363, 8.257], [7.356, 1.141, 15.783], [9.134, 9.117, 5.746], [6.176, 3.764, 12.297], [1.551, 3.405, 7.569], [7.059, 4.371, 9.858], [1.189, 8.236, 8.971], [6.504, 9.833, 12.619], [8.637, 5.308, 13.546], [8.501, 8.432, 11.658], [7.139, 3.821, 8.337], [4.007, 5.515, 11.666], [9.204, 5.132, 5.375], [3.138, 4.444, 10.727], [6.347, 9.361, 5.713], [3.873, 10.435, 6.115], [2.43, 4.986, 9.363], [6.922, 8.612, 11.656], [7.524, 7.031, 5.632], [6.045, 7.23, 11.98], [1.192, 1.779, 10.112], [2.306, 0.413, 6.257], [3.574, 0.68, 10.054], [7.704, 5.474, 5.97], [7.001, 9.549, 8.813], [0.225, 5.644, 5.763], [2.143, 3.384, 6.027], [7.676, 8.526, 6.193], [5.615, 3.677, 7.808], [6.231, 4.824, 5.563], [2.024, 1.841, 5.524], [4.881, 6.732, 9.658], [8.232, 2.387, 10.944], [0.423, 7.21, 5.307], [0.58, 5.734, 7.356], [1.295, 9.807, 5.591], [1.266, 4.502, 5.198], [0.193, 8.676, 6.031], [4.614, 7.016, 11.221], [7.469, 3.821, 11.33], [7.614, 1.564, 9.682], [8.566, 4.806, 11.996], [5.427, 0.243, 13.421], [4.062, 3.168, 10.506], [4.626, 1.669, 10.787], [9.12, 6.666, 22.967], [9.289, 6.815, 13.598], [7.37, 9.419, 24.741], [5.622, 8.13, 24.361], [2.014, 4.918, 18.949], [2.124, 4.146, 22.778], [3.965, 7.642, 17.256], [3.874, 1.736, 24.8], [7.245, 2.6, 20.875], [3.867, 2.707, 20.859], [4.377, 6.875, 14.253], [9.126, 2.887, 24.365], [0.371, 0.302, 23.267], [5.628, 4.138, 22.781], [0.376, 1.736, 24.794], [2.697, 10.04, 18.914], [0.516, 5.253, 21.118], [5.225, 5.066, 15.896], [9.12, 8.131, 24.36], [8.979, 3.687, 20.696], [3.867, 9.42, 24.735], [7.371, 6.978, 24.788], [3.719, 0.096, 21.192], [0.464, 0.012, 20.799], [3.892, 7.99, 20.974], [0.404, 7.943, 20.934], [7.372, 5.547, 23.261], [3.905, 1.125, 19.484], [7.313, 5.178, 20.977], [9.375, 4.997, 19.157], [5.74, 8.846, 20.764], [0.67, 10.434, 17.303], [1.998, 3.707, 20.687], [3.869, 6.98, 24.787], [3.872, 4.176, 24.733], [2.172, 9.124, 20.716], [8.086, 8.949, 16.573], [0.367, 9.422, 24.732], [3.87, 5.549, 23.261], [7.598, 6.445, 19.231], [2.033, 9.106, 15.381], [7.376, 1.734, 24.802], [3.872, 0.302, 23.273], [0.373, 4.177, 24.729], [0.167, 1.191, 18.905], [5.626, 9.389, 22.783], [2.122, 6.669, 22.963], [5.626, 2.884, 24.368], [2.124, 1.416, 22.979], [5.634, 2.273, 18.976], [5.621, 6.663, 22.971], [3.765, 2.696, 17.026], [2.119, 9.392, 22.777], [9.124, 4.141, 22.778], [2.125, 2.888, 24.363], [5.625, 1.413, 22.986], [3.852, 6.465, 19.473], [7.43, 10.436, 21.139], [9.122, 1.417, 22.981], [7.373, 0.299, 23.274], [8.984, 10.307, 19.03], [7.559, 7.903, 20.834], [6.666, 8.609, 15.314], [2.121, 8.132, 24.357], [4.751, 4.71, 18.84], [5.561, 3.821, 20.605], [0.371, 5.551, 23.256], [7.376, 4.175, 24.736], [9.116, 9.392, 22.781], [9.222, 9.08, 20.64], [7.268, 0.991, 19.408], [0.372, 6.981, 24.783], [3.035, 8.266, 13.666], [9.294, 5.598, 16.522], [2.161, 7.602, 19.263], [7.099, 0.287, 17.176], [8.838, 2.335, 18.958], [8.888, 3.908, 17.29], [0.414, 6.486, 19.407], [8.782, 0.468, 15.352], [2.103, 2.163, 19.102], [10.358, 7.951, 12.168], [2.095, 8.74, 17.341], [3.839, 5.265, 21.123], [4.227, 9.852, 14.001], [1.133, 1.756, 14.798], [5.537, 3.646, 17.244], [9.778, 8.489, 15.661], [3.427, 3.817, 13.836], [4.776, 1.295, 12.352], [7.154, 4.61, 18.186], [2.036, 3.624, 17.273], [0.328, 10.391, 15.03], [5.687, 7.158, 19.497], [0.236, 2.688, 20.691], [5.561, 10.238, 19.343], [5.082, 4.828, 13.668], [0.503, 9.575, 13.159], [0.189, 6.47, 15.325], [9.268, 7.634, 19.024], [7.196, 5.262, 14.258], [1.56, 4.716, 15.685], [1.342, 7.032, 13.591], [7.142, 7.351, 17.415], [0.199, 2.818, 17.43], [1.844, 3.995, 11.614], [1.31, 3.462, 13.832], [5.496, 7.151, 16.048]]}, "structure_after_r2SCAN": {"cell_angstrom": [10.5, 10.5, 30.0], "elements": "O O Si O Si O O O O O Si Si O O O O O O O Si O O Si O O O O O Si O O O O Si O Si O Si O O Si O O O Si O O O Si O Si Si Si Si Si O O O O O O O O O Si Si Si Si O Si O Si O O O Hf O O O O O O O Hf Hf O O O O O Hf Hf O O O O O O Hf Hf O O Hf O Hf O O Hf Hf O Hf Hf O O Hf O Hf O O Hf O O O O O O Hf O Hf O O Hf O O O Hf O Hf Hf O O Hf Hf O Zr O O O O Zr Zr O O Zr Zr O O O Zr O O O O Zr Zr O O O Zr O Zr O O O O O O O Zr Zr", "tags": "111011001000011111000100110010101011101010011011010000000011000001111111212212121112222111212211112111111221122112221222212122221122111211222112111111111111111111111111111111111111", "positions_angstrom": [[-0.099, 2.69, 12.236], [-0.003, 4.047, 9.622], [2.041, 0.562, 9.437], [2.556, 7.418, 8.668], [0.539, 3.035, 10.821], [6.276, 0.907, 14.434], [2.048, 0.667, 7.841], [3.734, 3.728, 5.907], [1.429, 9.625, 9.78], [0.396, 8.59, 7.623], [4.088, 7.032, 8.317], [5.14, 9.681, 6.788], [4.251, 5.845, 7.23], [1.247, 6.836, 16.919], [3.583, 8.003, 11.506], [7.584, 2.533, 15.893], [0.428, 7.372, 10.144], [9.597, 4.251, 14.442], [7.866, 5.01, 7.518], [4.957, 4.532, 6.592], [5.914, 10.472, 7.99], [8.149, 0.065, 9.38], [1.022, 4.642, 8.481], [4.654, 8.32, 7.527], [6.017, 1.511, 10.012], [6.381, 8.836, 10.097], [7.579, 8.41, 7.819], [7.849, 2.363, 8.257], [7.528, 0.948, 15.457], [9.134, 9.117, 5.746], [6.153, 3.652, 12.337], [1.551, 3.405, 7.569], [7.04, 4.345, 9.876], [1.189, 8.236, 8.971], [6.59, 9.749, 12.483], [8.524, 5.239, 13.621], [8.556, 8.275, 11.609], [7.139, 3.821, 8.337], [4.001, 5.424, 11.593], [9.204, 5.132, 5.375], [3.105, 4.368, 10.68], [6.347, 9.361, 5.713], [3.873, 10.435, 6.115], [2.417, 4.975, 9.348], [6.982, 8.49, 11.574], [7.524, 7.031, 5.632], [6.101, 7.122, 11.9], [1.144, 1.742, 10.078], [2.306, 0.413, 6.257], [3.542, 0.609, 10.013], [7.704, 5.474, 5.97], [7.001, 9.549, 8.813], [0.225, 5.644, 5.763], [2.143, 3.384, 6.027], [7.676, 8.526, 6.193], [5.615, 3.677, 7.808], [6.231, 4.824, 5.563], [2.024, 1.841, 5.524], [4.939, 6.625, 9.591], [8.191, 2.35, 10.943], [0.423, 7.21, 5.307], [0.58, 5.734, 7.356], [1.295, 9.807, 5.591], [1.266, 4.502, 5.198], [0.193, 8.676, 6.031], [4.676, 6.902, 11.145], [7.419, 3.76, 11.342], [7.592, 1.548, 9.664], [8.453, 4.761, 12.074], [5.459, 0.08, 13.278], [4.022, 3.087, 10.48], [4.598, 1.589, 10.736], [9.332, 6.3, 22.552], [9.378, 6.621, 13.572], [7.583, 9.053, 24.326], [5.836, 7.764, 23.946], [2.255, 4.558, 18.514], [2.337, 3.781, 22.362], [4.294, 7.263, 16.953], [4.087, 1.37, 24.385], [7.429, 2.222, 20.532], [4.051, 2.366, 20.44], [4.389, 6.69, 14.048], [9.339, 2.522, 23.95], [0.584, -0.063, 22.852], [5.841, 3.772, 22.366], [0.588, 1.371, 24.379], [2.93, 9.711, 18.503], [0.8, 4.944, 20.713], [5.086, 4.647, 15.63], [9.334, 7.765, 23.944], [9.139, 3.318, 20.287], [4.08, 9.055, 24.32], [7.584, 6.613, 24.373], [3.88, -0.209, 20.774], [0.622, -0.322, 20.341], [4.138, 7.668, 20.577], [0.631, 7.616, 20.536], [7.584, 5.182, 22.846], [4.102, 0.828, 19.046], [7.519, 4.802, 20.551], [9.594, 4.652, 18.81], [5.999, 8.466, 20.36], [0.838, 10.311, 16.958], [2.196, 3.377, 20.284], [4.082, 6.615, 24.372], [4.085, 3.81, 24.318], [2.412, 8.786, 20.317], [8.319, 8.819, 16.496], [0.58, 9.056, 24.317], [4.083, 5.184, 22.846], [7.87, 6.088, 18.79], [2.183, 8.882, 15.182], [7.589, 1.368, 24.387], [4.085, -0.063, 22.858], [0.586, 3.811, 24.314], [0.319, 0.926, 18.549], [5.838, 9.023, 22.368], [2.335, 6.303, 22.548], [5.839, 2.519, 23.953], [2.338, 1.051, 22.564], [5.856, 1.953, 18.623], [5.834, 6.297, 22.556], [3.976, 2.222, 16.802], [2.332, 9.027, 22.362], [9.337, 3.776, 22.363], [2.338, 2.522, 23.948], [5.838, 1.048, 22.571], [4.121, 6.11, 19.082], [7.673, 10.062, 20.729], [9.335, 1.051, 22.566], [7.586, -0.066, 22.859], [9.07, 9.876, 18.5], [7.825, 7.523, 20.444], [6.919, 8.493, 15.091], [2.334, 7.767, 23.942], [5.009, 4.352, 18.485], [5.76, 3.467, 20.236], [0.584, 5.186, 22.84], [7.589, 3.809, 24.321], [9.329, 9.026, 22.366], [9.439, 8.73, 20.212], [7.445, 0.666, 19.027], [0.585, 6.615, 24.368], [3.024, 8.11, 13.445], [9.399, 5.66, 16.505], [2.426, 7.244, 18.925], [7.231, 0.15, 16.861], [8.995, 1.997, 18.574], [9.146, 3.749, 16.762], [0.648, 6.159, 19.01], [8.946, 0.271, 15.043], [2.254, 1.83, 18.72], [10.42, 7.75, 12.078], [2.583, 8.336, 17.038], [4.049, 4.913, 20.73], [4.316, 9.622, 13.849], [1.267, 1.587, 14.606], [5.744, 3.284, 16.889], [9.956, 8.341, 15.519], [3.284, 3.557, 13.645], [4.751, 1.162, 12.281], [7.379, 4.341, 17.681], [2.246, 3.223, 16.909], [0.497, 10.185, 14.913], [5.952, 6.748, 19.182], [0.423, 2.373, 20.326], [5.755, 9.885, 18.967], [4.868, 4.63, 13.571], [0.805, 9.284, 12.996], [0.299, 6.312, 15.21], [9.519, 7.322, 18.625], [7.082, 5.526, 14.321], [1.49, 4.47, 15.473], [1.416, 6.72, 13.398], [7.299, 7.198, 17.144], [0.359, 2.593, 17.123], [1.791, 3.927, 11.54], [1.241, 3.291, 13.694], [5.922, 6.904, 15.578]]}, "run_times": ["melt and quench of 2 cells with the learned potential PET-MAD, 64 runs (180 atoms): 3,702 to 5,894 s each on 4 vCPUs (AMD EPYC, Intel Xeon).", "r²SCAN relaxation, 128 runs (180 atoms): 91 to 1,520 s each on 16 vCPUs (AMD EPYC, Intel Xeon).", "HSE06 single point, 4 runs (180 atoms): 464 to 622 s each on 16 vCPUs (AMD EPYC)."]}